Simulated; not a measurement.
{"formula": "Mg4NiO5", "space_group": "C2/m", "property": "surface energy and band edges", "of": {"face": "(1 0 1)", "termination": "Mg4NiO5, with Mg4NiO5 at 2.10 Å beneath it as cut"}, "method": {"name": "r²SCAN+U (U = 2.4 eV on Ni) on a slab, with HSE06 for the band edges that are marked so", "program": "dft", "known_error": "Magnets with a gap are untested, and on ten faces of other crystals ionisation energies were on average 0.8 eV too low in r²SCAN and 0.4 eV off in HSE06, and up to 1.7 and 1.1 too low. No slab in those tests had a U."}, "notes": ["The slab was started in the crystal's magnetic order, and no other was tried at the face.", "The band edges are the crystal's own, and leave out the face's states in the gap.", "The moments are sizes, for each element's outermost atoms, however deep those lie. Each is within a sphere whose radius is about 0.4 of its atom's shortest bond, so a change in that bond at the face changes the value by that alone.", "The cut breaks 18.1 Mg–O (2.08 to 2.11 Å) and 4.5 Ni–O (2.11 Å) bonds per nm², for the two new faces together.", "With a U, the d or f electrons at a face may have several states, and no other was sought.", "The slab is bare and stoichiometric. A learned potential (PET-OMat) chose its cut and starting positions, from which r²SCAN+U relaxed it, with its middle held. A reconstruction may have been missed.", "The remaining notes are on the crystal's structure and ground state.", "In our tests on oxides of divalent Mn or Ni, the gap in r²SCAN with a U was mostly too narrow, by up to 1.8 eV.", "r²SCAN+U can choose the wrong magnetic order, or give one to a crystal that really has none."], "caution": "The crystal's structure or ground state is in some doubt; see the notes after the results.", "structure": {"cell": {"a": 9.839, "b": 2.972, "c": 7.266, "beta": 119.47}, "sites": [["Mg", "4i", 0.202, 0, 0.8004], ["Mg", "4i", 0.4017, 0, 0.6031], ["Ni", "2a", 0, 0, 0], ["O", "2c", 0, 0, 0.5], ["O", "4i", 0.2006, 0, 0.3014], ["O", "4i", 0.3985, 0, 0.1004]], "relaxed_in": "r²SCAN+U (U = 2.4 eV on Ni)", "starting_structure": "a calculated one from the Alexandria database", "slab": {"atoms": 80, "thickness_A": 16.8, "surface_cell": {"a": 2.97, "b": 14.83, "gamma": 90.0}}}, "values": {"surface_energy_J_per_m2": 1.11, "ionisation_energy_eV": 4.98, "electron_affinity_eV": 0.97, "ionisation_energy_hse06_eV": 5.59, "electron_affinity_hse06_eV": 0.32, "gap_at_face_eV": 3.08, "filled_surface_states_above_valence_top_eV": 0.2, "empty_surface_states_below_conduction_bottom_eV": 0.73, "tensile_surface_stress_averaged_over_directions_N_per_m": 3.5, "outer_atoms_move_out_from_slab_middle_A": {"Mg": -0.02, "O": 0.02, "Ni": -0.04}, "moment_within_spheres_of_topmost_atoms_μB": {"Ni": 1.68}, "their_moment_within_spheres_in_the_crystal_μB": {"Ni": 1.69}}, "ground_state": {"method": "r²SCAN+U", "program": "dft", "energy_above_hull_meV_per_atom": 6, "magnetic_order": "ferromagnetic", "kind_of_order_is_decided_in_this_method": false}, "notes_on_the_results": {"notes": ["The remaining notes are on the crystal's structure and ground state.", "The magnetic order is undecided, since the lowest states are too close to rank with confidence.", "The gap depends on the order: in r²SCAN+U and on the same k-points, another state, with opposed spins and no net moment, has a gap that is 0.05 eV wider."]}, "run_times": {"this_property": ["The learned potential PET-OMat, first guess at the structure, which DFT may not use (10 atoms): 9 s on 4 vCPUs (Intel Xeon).", "The learned potential PET-OMat, screening and relaxations of candidate slabs, 3 runs (at most 96 atoms): from 30 s (1 face) to 1.8 min (18 faces) on 16 vCPUs, summing to 3.1 min.", "r²SCAN+U relaxation in a fixed cell, 6 runs (spin-polarised, cell with vacuum): from 48 s (50 atoms, 9 k-points, 4 steps) to 3.9 min (120 atoms, 6 k-points, 4 steps) on 16 vCPUs (Intel Xeon), summing to 11 min.", "r²SCAN+U single point, 10 runs (spin-polarised): from 21 s (20 atoms, 72 k-points) to 3.9 min (80 atoms, 16 k-points, cell with vacuum) on 16 vCPUs (Intel Xeon), summing to 14 min.", "r²SCAN+U single point, 2 runs (10 atoms, spin-polarised): 27 s (168 k-points) and 32 s (192 k-points) on 4 vCPUs (Intel Xeon).", "r²SCAN+U single point with band energies, 3 runs (spin-polarised, cell with vacuum): from 3.0 min (80 atoms, 14 k-points, bands at 27 k-points) to 8.4 min (120 atoms, 8 k-points, bands at 22 k-points) on 16 vCPUs (Intel Xeon), summing to 17 min.", "r²SCAN+U single point with band energies, 2 runs (10 atoms, bands at 1 k-point, spin-polarised): 13 s (81 k-points) and 16 s (108 k-points) on 4 vCPUs (Intel Xeon).", "HSE06 single point with band energies (10 atoms, 81 k-points, bands at 7 k-points, spin-polarised): 29 s on 16 vCPUs (Intel Xeon).", "HSE06 single point, 3 runs (spin-polarised, cell with vacuum): from 2.3 min (50 atoms, 5 k-points) to 16 min (80 atoms, 6 k-points) on 16 vCPUs (Intel Xeon), summing to 21 min.", "Together these used 18 vCPU-hours.", "These runs were for 3 cuts of its faces together."]}}